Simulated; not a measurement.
{"formula": "Li3N", "space_group": "P6/mmm", "property": "lattice thermal conductivity", "of": {"temperature_K": 300}, "method": {"name": "harmonic phonons by finite displacements in r²SCAN", "program": "Our DFT code for the forces and phonopy 4.13 for the interpolation, with our own scripts for the force constants and sums", "known_error": "In our tests of r²SCAN, 11 of 136 crystals with a measured structure had an imaginary mode, and in 7 crystals whose lowest mode was at 20i to 73i cm⁻¹, VASP's lay within 9 cm⁻¹ of it."}, "notes": ["The remaining notes are on the crystal's structure and ground state.", "The gap in r²SCAN is typically 20 to 30% too narrow, by our tests."], "caution": "Some of these results are doubtful; see the notes after them.", "values": {"conductivity_W_per_m_K": null}, "structure": {"cell": {"a": 3.61, "c": 3.856}, "sites": [["Li", "1a", 0, 0, 0], ["Li", "2d", "1/3", "2/3", 0.5], ["N", "1b", 0, 0, 0.5]], "relaxed_in": "r²SCAN", "starting_structure": "a measured one from the Crystallography Open Database"}, "ground_state": {"method": "r²SCAN", "program": "our DFT code", "energy_above_hull_meV_per_atom": 0, "magnetic_order": "none"}, "notes_on_the_results": {"notes": ["No conductivity was calculated, since the Boltzmann equation needs every phonon to be real.", "There are imaginary modes at 1 of the 12 wavevectors that were calculated. The lowest calculated mode is 31i cm⁻¹ at Γ. It has 100% of its kinetic energy on Li, and moves the atoms mostly along c. Li moves furthest. So the crystal would distort at 0 K, unless zero-point motion prevents it. Heat can make such a structure stable, which harmonic phonons can't show."]}, "run_times": {"this_property": ["Our DFT code, r²SCAN single point, 7 runs (4 atoms, 1,152 k-points): 7 to 15 s each on 4 vCPUs (AMD EPYC), summing to 83 s.", "Our DFT code, r²SCAN single point, 27 runs: from 7 s (8 atoms, 576 k-points) to 15 s (16 atoms, 288 k-points) on 16 vCPUs (AMD EPYC), summing to 4.9 min.", "Our DFT code, r²SCAN DFPT permittivity and Born charges with their ground state (4 atoms, 448 k-points, further k-points of its own for the field's response): 9 s on 4 vCPUs (AMD EPYC).", "phonopy, phonon spectrum and thermal properties from given force constants (4 atoms): 2 s on 4 vCPUs (AMD EPYC).", "phonopy, phonon density of states from given force constants (4 atoms): 2 s on 4 vCPUs (AMD EPYC).", "Together these used 85 vCPU-minutes."]}}